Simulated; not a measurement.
{"formula": "Mn2CrSbO6", "space_group": "P2_1/c", "property": "surface energy and band edges", "of": {"face": "(1 0 1)", "termination": "O, with O at 0.60 Å and O at 0.95 Å beneath it as cut"}, "method": {"name": "r²SCAN+U (U = 1.7 eV on Mn and 1 eV on Cr) on a slab, with HSE06 for the band edges that are marked so", "program": "dft", "known_error": "Magnets with a gap are untested, and on ten faces of other crystals ionisation energies were on average 0.8 eV too low in r²SCAN and 0.4 eV off in HSE06, and up to 1.7 and 1.1 too low. No slab in those tests had a U."}, "notes": ["The slab was started in the crystal's magnetic order, and no other was tried at the face.", "The band edges are the crystal's own, and leave out the face's states in the gap.", "The moments are sizes, for each element's outermost atoms, however deep those lie. Each is within a sphere whose radius is about 0.4 of its atom's shortest bond, so a change in that bond at the face changes the value by that alone.", "The cut isn't flat, but goes round some atoms.", "The cut breaks 8.7 Mn–O (2.14 to 2.50 Å), 5.8 Cr–O (2.03 Å) and 5.8 Sb–O (1.98 Å) bonds per nm², besides 8.7 Mn–O (2.66 to 2.75 Å) contacts, for the two new faces together.", "With a U, the d or f electrons at a face may have several states, and no other was sought.", "The slab is bare and stoichiometric. A learned potential (PET-OMat) chose its cut and starting positions, from which r²SCAN+U relaxed it, with its middle held. A reconstruction may have been missed.", "The values leave out spin–orbit coupling.", "The remaining notes are on the crystal's structure and ground state.", "In our tests on oxides, the gap in r²SCAN with a U missed measured ones by 0.5 eV on average, and was about as often too wide as too narrow.", "r²SCAN+U can choose the wrong magnetic order, or give one to a crystal that really has none."], "values": {"surface_energy_J_per_m2": 1.22, "ionisation_energy_eV": 6.03, "electron_affinity_eV": 3.63, "ionisation_energy_hse06_eV": 6.7, "electron_affinity_hse06_eV": 3.16, "gap_at_face_eV": 1.19, "filled_surface_states_above_valence_top_eV": 0.52, "empty_surface_states_below_conduction_bottom_eV": 0.7, "tensile_surface_stress_averaged_over_directions_N_per_m": -0.6, "outer_atoms_move_out_from_slab_middle_A": {"O": -0.24}, "moment_within_spheres_of_topmost_atoms_μB": {"Mn": 3.19, "Cr": 2.28}, "their_moment_within_spheres_in_the_crystal_μB": {"Mn": 4.21, "Cr": 2.43}}, "structure": {"cell": {"a": 5.225, "b": 5.375, "c": 9.17, "beta": 124.25}, "sites": [["Mn", "4e", 0.2334, 0.0517, 0.7471], ["Cr", "2a", 0, 0, 0], ["Sb", "2d", 0.5, 0, 0.5], ["O", "4e", 0.1291, 0.1915, 0.4395], ["O", "4e", 0.2472, 0.694, 0.4344], ["O", "4e", 0.3714, 0.0543, 0.2512]], "relaxed_in": "r²SCAN+U (U = 1.7 eV on Mn and 1 eV on Cr)", "starting_structure": "a measured one from the Crystallography Open Database", "slab": {"atoms": 240, "thickness_A": 18.5, "surface_cell": {"a": 5.37, "b": 25.72, "gamma": 90.0}}}, "ground_state": {"method": "r²SCAN+U", "program": "dft", "energy_above_hull_meV_per_atom": 31, "magnetic_order": "antiferromagnetic"}, "notes_on_the_results": {"notes": ["Relaxing forms new Mn–O bonds of 1.88 Å in place of severed ones.", "Another cut of this face gives 1.22 J/m²."]}, "run_times": {"this_property": ["The learned potential PET-OMat, first guess at the structure, which DFT may not use (40 atoms): 8 s on 4 vCPUs (AMD EPYC).", "The learned potential PET-OMat, screening and relaxations of candidate slabs, 4 runs: from 2.3 min (at most 96 atoms, 1 face) to 11 min (at most 200 atoms, 10 faces) on 16 vCPUs (AMD EPYC), summing to 21 min.", "r²SCAN+U relaxation in a fixed cell, 8 runs (spin-polarised, cell with vacuum): from 97 s (80 atoms, 4 k-points, 6 steps) to 9.3 min (240 atoms, 3 k-points, 8 steps) on 16 vCPUs (AMD EPYC), summing to 43 min.", "r²SCAN+U single point, 15 runs (spin-polarised): from 21 s (40 atoms, 45 k-points) to 6.0 min (240 atoms, 4 k-points, cell with vacuum) on 16 vCPUs (AMD EPYC), summing to 36 min.", "r²SCAN+U single point (40 atoms, 32 k-points, spin-polarised): 1.7 min on 4 vCPUs (Intel Xeon Platinum 8488C).", "r²SCAN+U single point with band energies, 6 runs (spin-polarised): from 16 s (40 atoms, 16 k-points, bands at 1 k-point) to 22 min (240 atoms, 4 k-points, bands at 13 k-points, cell with vacuum) on 16 vCPUs (AMD EPYC), summing to 61 min.", "HSE06 single point with band energies (40 atoms, 16 k-points, bands at 2 k-points, spin-polarised): 78 s on 32 vCPUs (AMD EPYC).", "HSE06 single point, 2 runs (160 atoms, 3 k-points, spin-polarised, cell with vacuum): 7.1 to 12 min each on 32 vCPUs.", "HSE06 single point, 3 runs (80 atoms, spin-polarised, cell with vacuum): from 5.3 min (4 k-points) to 8.9 min (6 k-points) on 16 vCPUs (AMD EPYC), summing to 22 min.", "r²SCAN+U single point, 2 runs (spin-polarised): 81 s (40 atoms, 32 k-points) and 3.2 min (80 atoms, 8 k-points, cell with vacuum) on 4 vCPUs.", "r²SCAN+U single point (80 atoms, 8 k-points, spin-polarised, cell with vacuum): 79 s on 16 vCPUs (AMD EPYC).", "r²SCAN+U relaxation in a fixed cell, 2 runs (80 atoms, 6 k-points, spin-polarised, cell with vacuum): 1.8 min (5 steps) and 5.8 min (7 steps) on 16 vCPUs (AMD EPYC).", "Together these used 63 vCPU-hours.", "These runs were for 5 cuts of its faces together."]}}